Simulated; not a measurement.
{"formula": "LaZnPO", "space_group": "P4/nmm", "property": "surface energy and band edges", "of": {"face": "(1 0 1)", "termination": "La, with ZnO at 0.51 Å beneath it as cut"}, "method": {"name": "r²SCAN on a slab, with HSE06 for the band edges that are marked so", "program": "dft", "known_error": "In our tests on ten faces, ionisation energies were on average 0.4 eV off in HSE06 and 0.8 in r²SCAN, and up to 1.1 and 1.7 too low (MgO), and seven faces' affinities 0.3 and 0.4 eV off on average, and up to 0.9 and 1.2; the surface energy is untested."}, "notes": ["The cut breaks 10.1 La–P (3.36 Å), 5.1 La–O (2.37 Å) and 5.1 Zn–P (2.48 Å) bonds per nm², besides 5.1 Zn–Zn (2.85 Å) contacts, for the two new faces together.", "The slab is bare and stoichiometric. A learned potential (PET-OMat) chose its cut and starting positions, from which r²SCAN relaxed it, with its middle held. A reconstruction may have been missed."], "values": {"surface_energy_J_per_m2": 0.89, "ionisation_energy_eV": 2.9, "electron_affinity_eV": 1.99, "ionisation_energy_hse06_eV": 3.09, "electron_affinity_hse06_eV": 1.66, "gap_at_face_eV": 0.91, "tensile_surface_stress_averaged_over_directions_N_per_m": 0.7, "outer_atoms_move_out_from_slab_middle_A": {"La": -0.12}}, "structure": {"origin_choice": 2, "cell": {"a": 4.028, "c": 8.94}, "sites": [["La", "2c", 0.25, 0.25, 0.3608], ["Zn", "2a", 0.75, 0.25, 0], ["P", "2c", 0.25, 0.25, 0.8388], ["O", "2b", 0.75, 0.25, 0.5]], "relaxed_in": "r²SCAN", "starting_structure": "a calculated one from the Materials Project", "slab": {"atoms": 40, "thickness_A": 18.4, "surface_cell": {"a": 4.03, "b": 9.81, "gamma": 90.0}}}, "ground_state": {"method": "r²SCAN", "program": "dft", "energy_above_hull_meV_per_atom": 0, "magnetic_order": "none"}, "notes_on_the_results": {"notes": ["Another cut of this face gives 0.9 J/m².", "The remaining notes are on the crystal's structure and ground state.", "At its size, the gap in r²SCAN is typically 20 to 40% too narrow, by our tests, and can be under half the real one."]}, "run_times": {"this_property": ["The learned potential PET-OMat, first guess at the structure, which DFT may not use (8 atoms): 9 s on 4 vCPUs (Intel Xeon).", "The learned potential PET-OMat, screening and relaxations of candidate slabs, 3 runs (at most 128 atoms): from 31 s (1 face) to 2.2 min (13 faces) on 16 vCPUs, summing to 3.4 min.", "r²SCAN relaxation in a fixed cell, 2 runs (cell with vacuum): 14 s (32 atoms, 12 k-points, 5 steps) and 16 s (24 atoms, 18 k-points, 6 steps) on 16 vCPUs (AMD EPYC).", "r²SCAN single point, 4 runs: from 6 s (8 atoms, 252 k-points) to 60 s (32 atoms, 21 k-points, cell with vacuum) on 4 vCPUs, summing to 1.7 min.", "r²SCAN relaxation in a fixed cell, 6 runs (cell with vacuum): from 19 s (24 atoms, 18 k-points, 6 steps) to 39 s (48 atoms, 12 k-points, 4 steps) on 16 vCPUs (AMD EPYC), summing to 2.7 min.", "r²SCAN single point, 6 runs (cell with vacuum): from 14 s (24 atoms, 21 k-points) to 26 s (48 atoms, 21 k-points) on 16 vCPUs (AMD EPYC), summing to 1.9 min.", "r²SCAN single point, 5 runs: from 12 s (8 atoms, 252 k-points) to 32 s (32 atoms, 8 k-points, cell with vacuum) on 4 vCPUs (AMD EPYC), summing to 1.9 min.", "r²SCAN single point with band energies, 4 runs (cell with vacuum): from 37 s (40 atoms, 28 k-points, bands at 26 k-points) to 52 s (48 atoms, 21 k-points, bands at 21 k-points) on 16 vCPUs (AMD EPYC), summing to 2.9 min.", "r²SCAN single point with band energies, 2 runs (8 atoms, bands at 1 k-point): 8 s (147 k-points) and 8 s (128 k-points) on 4 vCPUs (AMD EPYC).", "HSE06 single point with band energies (8 atoms, 147 k-points, bands at 2 k-points): 22 s on 16 vCPUs (AMD EPYC).", "HSE06 single point, 4 runs (8 k-points, cell with vacuum): from 33 s (24 atoms) to 72 s (32 atoms) on 16 vCPUs (AMD EPYC), summing to 3.0 min.", "Together these used 4.2 vCPU-hours.", "These runs were for 4 cuts of its faces together."]}}